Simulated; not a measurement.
{"material": "Pt(111) on CoSi(110) (FeSi structure)", "family": "metal films on ceramics with which they would react", "design": {"metal": "Pt(111)", "substrate": "CoSi(110)"}, "interface": "Pt(111) on CoSi(110) (FeSi structure)", "metal_structure": "fcc", "model": "A clean film on a clean face, at 0 K. It is strained to a common cell with at least six of its atoms to a layer, and never to a smaller one or a multiple of that, even where the two lattices match, so it usually meets the face at many different sites. The work of adhesion is the work to part them, or twice the metal's surface energy if that is less. The contact angle follows from it by the Young–Dupré equation.", "method": "r²SCAN+rVV10 with PAW at 450 eV, in the DFT code. The learned potential PET-MAD searched for the face's reconstruction and the film's placing, and DFT relaxed the lowest that it found, with the ceramic's lower half held and the film's outer layers rigid. There is no dipole correction. Each material's crystal and surface energy, and an insulator's band edges, were calculated once beforehand, and aren't among this design's timed runs.", "check_against_measurements": {"summary": "This method failed its check. On 45 pairs that would react, changes in the work of adhesion were 1.3 J/m² from those of liquid drops, mostly read at second hand, where 0.45 was allowed and predicting none gives 0.94. Under half of the large changes had the right sign. The drops' works were divided by 0.78, for temperature. A real drop lies on the products of its reaction, while this film lies on the unreacted crystal. The angle was not scored, and the height and any barrier are unchecked.", "properties": {}}, "caution": "Some of these results are doubtful; see the notes after them.", "work_of_adhesion_J_per_m2": 4.2, "work_to_part_J_per_m2": 4.22, "work_to_part_before_sides_relax_J_per_m2": 4.81, "work_to_part_by_PET_MAD_J_per_m2": 3.53, "given_back_as_sides_relax_J_per_m2": {"film": 0.37, "ceramic": 0.22}, "contact_angle_degrees": 0, "metal_surface_energy_J_per_m2": 2.1, "ceramic_surface_energy_mean_of_both_faces_J_per_m2": 2.45, "first_layer_above_highest_ceramic_atom_angstrom": 1.36, "first_layer_to_nearest_ceramic_atom": {"Pt–Si": {"least_angstrom": 2.26, "mean_angstrom": 2.4, "film_atoms": 15, "film_atoms_near_the_least": 14, "near_means_within_angstrom": 0.35}, "Pt–Co": {"least_angstrom": 2.52, "mean_angstrom": 2.71, "film_atoms": 15, "film_atoms_near_the_least": 13, "near_means_within_angstrom": 0.35}}, "in_the_top_angstrom_of_a_cell_of_the_bare_face": "2 Si and 1 Co", "area_angstrom2": 108.3, "film_principal_strains": [0.0509, 0.0296], "angle_as_laid_between_film_shortest_in_plane_bond_and_face_shortest_repeat_degrees": 25.2, "k_mesh": [4, 2, 1], "crystals": ["CoSi is indexed in P213, with a = 4.376 Å, as DFT relaxed it. It started from the Crystallography Open Database's entry 1010036, which PET-MAD relaxed first."], "structure_relaxed_by_PET_MAD": {"cell_angstrom": [[-6.188, 4.376, 0.0], [-6.188, -13.127, 0.0], [0.0, 0.0, 28.048]], "elements": ["Si", "Si", "Si", "Si", "Co", "Co", "Co", "Co", "Si", "Si", "Si", "Si", "Co", "Co", "Co", "Co", "Co", "Co", "Co", "Co", "Co", "Co", "Co", "Co", "Si", "Si", "Si", "Si", "Si", "Si", "Si", "Si", "Si", "Si", "Si", "Si", "Co", "Co", "Co", "Co", "Si", "Si", "Si", "Si", "Co", "Co", "Co", "Co", "Co", "Co", "Co", "Co", "Co", "Co", "Co", "Co", "Si", "Si", "Si", "Si", "Si", "Si", "Si", "Si", "Si", "Si", "Si", "Si", "Co", "Co", "Co", "Co", "Si", "Si", "Si", "Si", "Co", "Co", "Co", "Co", "Co", "Co", "Co", "Co", "Co", "Co", "Co", "Co", "Si", "Si", "Si", "Si", "Si", "Si", "Si", "Si", "Pt", "Pt", "Pt", "Pt", "Pt", "Pt", "Pt", "Pt", "Pt", "Pt", "Pt", "Pt", "Pt", "Pt", "Pt", "Pt", "Pt", "Pt", "Pt", "Pt", "Pt", "Pt", "Pt", "Pt", "Pt", "Pt", "Pt", "Pt", "Pt", "Pt", "Pt", "Pt", "Pt", "Pt", "Pt", "Pt", "Pt", "Pt", "Pt", "Pt", "Pt", "Pt", "Pt", "Pt", "Pt", "Pt", "Pt", "Pt", "Pt", "Pt", "Pt", "Pt", "Pt", "Pt", "Pt", "Pt", "Pt", "Pt", "Pt", "Pt"], "positions_angstrom": [[-9.147, -6.095, 5.5], [-2.959, -6.095, 5.5], [-9.147, -10.471, 5.5], [-2.959, -1.719, 5.5], [-8.607, -8.262, 6.094], [-8.607, -3.887, 6.094], [-2.418, 0.489, 6.094], [-2.418, -3.887, 6.094], [-6.723, -7.01, 6.042], [-6.723, -2.634, 6.042], [-6.723, -11.386, 6.042], [-6.723, 1.741, 6.042], [-6.255, -4.866, 6.728], [-6.255, -0.49, 6.728], [-6.255, -9.242, 6.728], [-6.255, 3.885, 6.728], [-10.795, -7.004, 6.892], [-4.607, -7.004, 6.892], [-4.607, 1.748, 6.892], [-4.607, -2.628, 6.892], [-8.393, -6.088, 7.656], [-8.393, -1.712, 7.656], [-8.393, -10.463, 7.656], [-2.205, -1.712, 7.656], [-10.289, -4.767, 7.426], [-4.101, -4.767, 7.426], [-10.289, -9.143, 7.426], [-4.101, -0.392, 7.426], [-7.729, -8.329, 8.167], [-7.729, -3.953, 8.167], [-1.541, 0.422, 8.167], [-7.729, 0.422, 8.167], [-6.16, -6.151, 8.536], [-6.16, -1.776, 8.536], [-6.16, -10.527, 8.536], [-6.16, 2.6, 8.536], [-11.71, -8.279, 9.136], [-5.522, -8.279, 9.136], [-5.522, 0.472, 9.136], [-5.522, -3.904, 9.136], [-9.87, -6.968, 9.112], [-3.682, -6.968, 9.112], [-3.682, 1.784, 9.112], [-3.682, -2.592, 9.112], [-9.282, -4.831, 9.768], [-3.094, -4.831, 9.768], [-9.282, -9.207, 9.768], [-3.094, -0.456, 9.768], [-7.726, -7.024, 10.034], [-7.731, -2.642, 10.028], [-7.726, -11.401, 10.026], [-1.536, -2.64, 10.011], [-5.29, -10.488, 10.666], [-5.307, -6.09, 10.658], [-5.286, 2.651, 10.672], [-5.32, -1.697, 10.658], [-7.156, -4.77, 10.689], [-7.156, -0.388, 10.679], [-7.141, -9.165, 10.682], [-0.956, -0.4, 10.704], [-10.837, -8.356, 11.282], [-4.651, -8.349, 11.255], [-4.65, 0.42, 11.295], [-4.676, -3.971, 11.259], [-9.267, -6.14, 11.646], [-3.106, -6.132, 11.626], [-9.28, -10.531, 11.664], [-3.159, -1.786, 11.556], [-8.605, -8.298, 12.211], [-8.628, -3.892, 12.209], [-2.425, 0.474, 12.186], [-2.463, -3.904, 12.138], [-6.746, -6.942, 12.291], [-6.785, -2.522, 12.287], [-6.722, -11.372, 12.324], [-6.742, 1.807, 12.27], [-6.226, -4.807, 12.864], [-6.227, -0.403, 12.883], [-6.146, -9.229, 12.84], [-6.186, 3.906, 12.912], [-10.768, -7.024, 13.066], [-4.612, -7.01, 13.035], [-4.595, 1.726, 13.142], [-4.658, -2.648, 13.04], [-8.412, -6.107, 13.741], [-8.478, -1.632, 13.713], [-8.359, -10.553, 13.721], [-2.32, -1.749, 13.533], [-10.261, -4.731, 13.871], [-4.196, -4.786, 13.884], [-10.195, -9.093, 13.902], [-4.201, -0.44, 13.956], [-7.586, -8.349, 14.253], [-7.656, -3.805, 14.29], [-1.641, 0.132, 14.392], [-7.778, 0.614, 14.252], [-12.862, -7.379, 15.895], [-15.734, -7.636, 15.689], [-11.847, -4.859, 15.622], [-14.761, -5.108, 16.029], [-11.467, -9.87, 15.688], [-10.451, -2.463, 15.644], [-13.338, -2.498, 15.966], [-10.152, -7.222, 15.658], [-9.16, -0.062, 15.967], [-11.999, -0.131, 15.659], [-8.946, -4.75, 15.965], [-7.844, 2.527, 15.978], [-10.608, 2.3, 15.694], [-7.324, -2.14, 15.951], [-5.932, 0.272, 15.62], [-11.403, -8.298, 18.055], [-14.25, -8.628, 18.018], [-10.244, -5.689, 18.112], [-13.074, -5.864, 18.12], [-15.942, -6.295, 18.135], [-8.916, -3.023, 18.088], [-11.778, -3.323, 18.053], [-14.747, -3.533, 18.148], [-7.511, -0.433, 18.111], [-10.596, -0.787, 18.116], [-13.444, -0.921, 18.136], [-6.328, 2.152, 18.106], [-9.284, 1.81, 18.125], [-12.095, 1.595, 18.088], [-10.847, 4.197, 18.015], [-9.84, -8.973, 20.282], [-12.728, -9.265, 20.282], [-8.602, -6.348, 20.282], [-11.49, -6.64, 20.282], [-14.378, -6.931, 20.282], [-7.365, -3.722, 20.282], [-10.252, -4.014, 20.282], [-13.14, -4.306, 20.282], [-6.127, -1.097, 20.282], [-9.015, -1.389, 20.282], [-11.903, -1.68, 20.282], [-4.889, 1.528, 20.282], [-7.777, 1.237, 20.282], [-10.665, 0.945, 20.282], [-9.427, 3.57, 20.282], [-12.865, -7.612, 22.548], [-15.753, -7.904, 22.548], [-11.628, -4.986, 22.548], [-14.515, -5.278, 22.548], [-11.215, -9.946, 22.548], [-10.39, -2.361, 22.548], [-13.278, -2.653, 22.548], [-9.977, -7.32, 22.548], [-9.152, 0.264, 22.548], [-12.04, -0.027, 22.548], [-8.74, -4.695, 22.548], [-7.915, 2.89, 22.548], [-10.802, 2.598, 22.548], [-7.502, -2.069, 22.548], [-6.265, 0.556, 22.548]]}, "structure_relaxed_by_DFT": {"cell_angstrom": [[-6.188, 4.376, 0.0], [-6.188, -13.127, 0.0], [0.0, 0.0, 28.048]], "elements": ["Si", "Si", "Si", "Si", "Co", "Co", "Co", "Co", "Si", "Si", "Si", "Si", "Co", "Co", "Co", "Co", "Co", "Co", "Co", "Co", "Co", "Co", "Co", "Co", "Si", "Si", "Si", "Si", "Si", "Si", "Si", "Si", "Si", "Si", "Si", "Si", "Co", "Co", "Co", "Co", "Si", "Si", "Si", "Si", "Co", "Co", "Co", "Co", "Co", "Co", "Co", "Co", "Co", "Co", "Co", "Co", "Si", "Si", "Si", "Si", "Si", "Si", "Si", "Si", "Si", "Si", "Si", "Si", "Co", "Co", "Co", "Co", "Si", "Si", "Si", "Si", "Co", "Co", "Co", "Co", "Co", "Co", "Co", "Co", "Co", "Co", "Co", "Co", "Si", "Si", "Si", "Si", "Si", "Si", "Si", "Si", "Pt", "Pt", "Pt", "Pt", "Pt", "Pt", "Pt", "Pt", "Pt", "Pt", "Pt", "Pt", "Pt", "Pt", "Pt", "Pt", "Pt", "Pt", "Pt", "Pt", "Pt", "Pt", "Pt", "Pt", "Pt", "Pt", "Pt", "Pt", "Pt", "Pt", "Pt", "Pt", "Pt", "Pt", "Pt", "Pt", "Pt", "Pt", "Pt", "Pt", "Pt", "Pt", "Pt", "Pt", "Pt", "Pt", "Pt", "Pt", "Pt", "Pt", "Pt", "Pt", "Pt", "Pt", "Pt", "Pt", "Pt", "Pt", "Pt", "Pt"], "positions_angstrom": [[-9.147, -6.095, 5.5], [-2.959, -6.095, 5.5], [-9.147, -10.471, 5.5], [-2.959, -1.719, 5.5], [-8.607, -8.262, 6.094], [-8.607, -3.887, 6.094], [-2.418, 0.489, 6.094], [-2.418, -3.887, 6.094], [-6.723, -7.01, 6.042], [-6.723, -2.634, 6.042], [-6.723, -11.386, 6.042], [-6.723, 1.741, 6.042], [-6.255, -4.866, 6.728], [-6.255, -0.49, 6.728], [-6.255, -9.242, 6.728], [-6.255, 3.885, 6.728], [-10.795, -7.004, 6.892], [-4.607, -7.004, 6.892], [-4.607, 1.748, 6.892], [-4.607, -2.628, 6.892], [-8.393, -6.088, 7.656], [-8.393, -1.712, 7.656], [-8.393, -10.463, 7.656], [-2.205, -1.712, 7.656], [-10.289, -4.767, 7.426], [-4.101, -4.767, 7.426], [-10.289, -9.143, 7.426], [-4.101, -0.392, 7.426], [-7.729, -8.329, 8.167], [-7.729, -3.953, 8.167], [-1.541, 0.422, 8.167], [-7.729, 0.422, 8.167], [-6.16, -6.151, 8.536], [-6.16, -1.776, 8.536], [-6.16, -10.527, 8.536], [-6.16, 2.6, 8.536], [-11.71, -8.279, 9.136], [-5.522, -8.279, 9.136], [-5.522, 0.472, 9.136], [-5.522, -3.904, 9.136], [-9.87, -6.968, 9.112], [-3.682, -6.968, 9.112], [-3.682, 1.784, 9.112], [-3.682, -2.592, 9.112], [-9.282, -4.831, 9.768], [-3.094, -4.831, 9.768], [-9.282, -9.207, 9.768], [-3.094, -0.456, 9.768], [-7.727, -7.017, 10.042], [-7.733, -2.634, 10.036], [-7.73, -11.397, 10.038], [-1.539, -2.635, 10.019], [-5.289, -10.49, 10.668], [-5.3, -6.092, 10.654], [-5.282, 2.648, 10.674], [-5.313, -1.698, 10.654], [-7.158, -4.768, 10.678], [-7.156, -0.387, 10.671], [-7.144, -9.164, 10.675], [-0.956, -0.4, 10.701], [-10.838, -8.36, 11.277], [-4.647, -8.354, 11.252], [-4.644, 0.422, 11.299], [-4.672, -3.97, 11.254], [-9.268, -6.145, 11.638], [-3.104, -6.14, 11.624], [-9.289, -10.539, 11.658], [-3.162, -1.795, 11.547], [-8.616, -8.308, 12.211], [-8.633, -3.902, 12.21], [-2.429, 0.467, 12.194], [-2.467, -3.912, 12.139], [-6.751, -6.951, 12.258], [-6.784, -2.526, 12.262], [-6.724, -11.383, 12.316], [-6.735, 1.796, 12.247], [-6.225, -4.821, 12.849], [-6.224, -0.408, 12.877], [-6.141, -9.247, 12.831], [-6.196, 3.897, 12.913], [-10.766, -7.024, 13.062], [-4.622, -7.014, 13.036], [-4.591, 1.717, 13.166], [-4.662, -2.657, 13.05], [-8.407, -6.09, 13.726], [-8.467, -1.617, 13.705], [-8.366, -10.565, 13.71], [-2.306, -1.755, 13.503], [-10.277, -4.732, 13.88], [-4.208, -4.799, 13.859], [-10.202, -9.095, 13.898], [-4.199, -0.472, 13.954], [-7.588, -8.359, 14.223], [-7.654, -3.818, 14.26], [-1.657, 0.107, 14.408], [-7.776, 0.62, 14.247], [-12.924, -7.376, 15.909], [-15.794, -7.578, 15.62], [-11.924, -4.871, 15.594], [-14.891, -5.063, 15.969], [-11.571, -9.819, 15.654], [-10.483, -2.506, 15.618], [-13.402, -2.526, 15.952], [-10.216, -7.166, 15.62], [-9.177, -0.127, 15.932], [-12.029, -0.193, 15.634], [-8.953, -4.749, 15.94], [-7.881, 2.454, 15.939], [-10.619, 2.228, 15.678], [-7.358, -2.195, 15.937], [-5.934, 0.153, 15.591], [-11.422, -8.265, 18.012], [-14.27, -8.624, 17.961], [-10.275, -5.66, 18.06], [-13.107, -5.824, 18.057], [-15.961, -6.28, 18.082], [-8.924, -3.027, 18.052], [-11.797, -3.299, 18.009], [-14.78, -3.525, 18.1], [-7.503, -0.423, 18.054], [-10.6, -0.765, 18.073], [-13.434, -0.918, 18.086], [-6.321, 2.164, 18.047], [-9.298, 1.799, 18.075], [-12.096, 1.612, 18.052], [-10.844, 4.217, 17.953], [-9.836, -8.955, 20.208], [-12.723, -9.247, 20.208], [-8.598, -6.33, 20.208], [-11.486, -6.621, 20.208], [-14.374, -6.913, 20.208], [-7.36, -3.704, 20.208], [-10.248, -3.996, 20.208], [-13.136, -4.288, 20.208], [-6.123, -1.079, 20.208], [-9.01, -1.37, 20.208], [-11.898, -1.662, 20.208], [-4.885, 1.547, 20.208], [-7.773, 1.255, 20.208], [-10.661, 0.963, 20.208], [-9.423, 3.589, 20.208], [-12.861, -7.594, 22.474], [-15.749, -7.885, 22.474], [-11.623, -4.968, 22.474], [-14.511, -5.26, 22.474], [-11.211, -9.927, 22.474], [-10.386, -2.343, 22.474], [-13.273, -2.635, 22.474], [-9.973, -7.302, 22.474], [-9.148, 0.282, 22.474], [-12.036, -0.009, 22.474], [-8.735, -4.677, 22.474], [-7.91, 2.908, 22.474], [-10.798, 2.616, 22.474], [-7.498, -2.051, 22.474], [-6.26, 0.574, 22.474]]}, "work_of_adhesion_is_capped": "The calculated work to part is larger than the metal's own work of cohesion, so the work of adhesion is the latter. The work to part is the interface's, and a margin of under about 0.1 J/m² doesn't settle which would break first.", "notes_on_the_results": {"known_limit": "The work to part is the strained film's, while the metal's surface energy is the unstrained one. The contact angle, the cap on the work of adhesion and any interface energy therefore mix the two, and may be biased where the strain changes the film's area by over 5%, as it does in this cell. The size of that bias wasn't calculated. ", "warnings": ["By PET-MAD's energies of known phases, these two would react, by 0.19 eV an atom. This is their contact before any new phase has grown."]}, "run_times": ["search of a film's placings with PET-MAD (156 atoms): 172 s on 16 vCPUs (AMD EPYC).", "r²SCAN+rVV10 relaxation of a slab, 5 runs (60 to 156 atoms): 58 to 1,677 s each on 16 vCPUs (AMD EPYC, Intel Xeon)."]}